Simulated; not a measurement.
{"formula": "Bi2O2(SeO3)", "space_group": "Aem2", "property": "electric field gradients and quadrupole couplings", "method": {"name": "r²SCAN+rVV10", "program": "dft", "known_error": "In our tests on 74 crystals, 83 quadrupole couplings of various elements lay typically 10% from the measured ones, and within 25% four times in five, though small ones can be far off."}, "notes": ["The gradients are for atoms at rest. Vzz is the tensor's principal value of largest size. A coupling is the size of eQVzz/h, for the isotope's tabulated quadrupole moment Q (Stone, IAEA, INDC(NDS)-0833, 2021, and for Bi arXiv:2503.19488). A site's number counts its element's sites in the structure's order. The gradients are calculated with harder PAW data than usual, which can change the gradients at elements other than Bi by about a tenth.", "Spin–orbit coupling is left out, which can move the gradients at and beside Bi. In our tests it moved some heavy elements' by next to nothing, and Bi's in Bi₂Se₃ by over half.", "The remaining notes are on the crystal's structure and ground state.", "Without spin–orbit coupling, a wide gap in r²SCAN+rVV10 of an oxide of Bi is typically within about 10% of the measured edge of absorption.", "With spin–orbit coupling a gap in r²SCAN+rVV10 is usually too narrow, so it needn't be nearer the real one than the gap without."], "caution": "The crystal's structure or ground state is in some doubt; see the notes after the results.", "values": {"sites": {"Bi1": {"Vzz_1e21_V_per_m2": -47.1, "asymmetry": 0.1, "Vzz_axis": "at 44° to its shortest bond (to O)", "isotope": "209Bi", "quadrupole_coupling_size_MHz": 480, "highest_NQR_line_MHz": 80.0}, "Bi2": {"Vzz_1e21_V_per_m2": -82.8, "asymmetry": 0.08, "Vzz_axis": "towards a neighbouring O", "isotope": "209Bi", "quadrupole_coupling_size_MHz": 845, "highest_NQR_line_MHz": 141}, "Bi3": {"Vzz_1e21_V_per_m2": -31.9, "asymmetry": 0.53, "Vzz_axis": "at 40° to its shortest bond (to O)", "isotope": "209Bi", "quadrupole_coupling_size_MHz": 326, "highest_NQR_line_MHz": 53.0}, "Se": {"Vzz_1e21_V_per_m2": -34.5, "asymmetry": 0.07}, "O1": {"Vzz_1e21_V_per_m2": 2.63, "asymmetry": 0.67, "isotope": "17O", "quadrupole_coupling_size_MHz": 1.63, "highest_NQR_line_MHz": 0.455}, "O2": {"Vzz_1e21_V_per_m2": 6.99, "asymmetry": 0.28, "isotope": "17O", "quadrupole_coupling_size_MHz": 4.33, "highest_NQR_line_MHz": 1.28}, "O3": {"Vzz_1e21_V_per_m2": -3.86, "asymmetry": 0.45, "isotope": "17O", "quadrupole_coupling_size_MHz": 2.39, "highest_NQR_line_MHz": 0.692}, "O4": {"Vzz_1e21_V_per_m2": 13.6, "asymmetry": 0.13, "isotope": "17O", "quadrupole_coupling_size_MHz": 8.4, "highest_NQR_line_MHz": 2.51}, "O5": {"Vzz_1e21_V_per_m2": 13.3, "asymmetry": 0.17, "isotope": "17O", "quadrupole_coupling_size_MHz": 8.24, "highest_NQR_line_MHz": 2.46}, "O6": {"Vzz_1e21_V_per_m2": 14.2, "asymmetry": 0.04, "isotope": "17O", "quadrupole_coupling_size_MHz": 8.82, "highest_NQR_line_MHz": 2.64}}}, "structure": {"cell": {"a": 11.325, "b": 16.244, "c": 5.475}, "sites": [["Bi", "4c", 0.1193, 0.25, 0], ["Bi", "4c", 0.379, 0.25, 0.4682], ["Bi", "8d", 0.1113, 0.0851, 0.4653], ["Se", "8d", 0.3599, 0.0852, 0.9533], ["O", "4a", 0, 0, 0.2499], ["O", "4c", 0.2045, 0.25, 0.3635], ["O", "8d", 0.0109, 0.1625, 0.1958], ["O", "8d", 0.2301, 0.0549, 0.0796], ["O", "8d", 0.3029, 0.1565, 0.7524], ["O", "8d", 0.4221, 0.1452, 0.1732]], "relaxed_in": "r²SCAN+rVV10", "starting_structure": "a measured one from the Crystallography Open Database"}, "ground_state": {"method": "r²SCAN+rVV10", "program": "dft", "energy_above_hull_meV_per_atom": 0, "magnetic_order": "none"}, "notes_on_the_results": {"notes": ["By Löwdin's projections, Bi1's p orbital along the axis of Vzz holds 0.63 electrons, and the two across it 0.51 each on average; Bi2's p orbital along the axis of Vzz holds 0.64 electrons, and the two across it 0.50 each on average; Bi3's p orbital along the axis of Vzz holds 0.60 electrons, and the two across it 0.51 each on average. These counts move charge from anions to cations, so they compare only between sites with like neighbours, and to about 0.03 electron. So small an imbalance says little about the gradient.", "The remaining notes are on the crystal's structure and ground state.", "The ground state's band edges weren't searched for again with spin–orbit coupling, so its gap with that may be too wide."]}, "run_times": {"this_property": ["r²SCAN+rVV10 single point with electric field gradients (32 atoms, 96 k-points, 800 eV cutoff): 98 s on 16 vCPUs (AMD EPYC).", "r²SCAN+rVV10 single point (32 atoms, 96 k-points): 28 s on 16 vCPUs (AMD EPYC).", "Together these used 34 vCPU-minutes."]}}